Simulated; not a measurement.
{"guest": "Sb", "face": "CoAl(110)", "about": "Sb in place of Co, from the face inwards. That bears on whether it gathers at the face of a growing film of CoAl, or is buried in it. The face was cut from the crystal with a = 2.84 Å, with Al and Co outermost. It's the face that NiAl and RhAl have lowest in rev-vdW-DF2, and its surface energy is 5% above that of CoAl's own lowest, (210), at the middle of the film's range of chemical potentials. In r²SCAN+rVV10 a thinner clean slab has a lower magnetic state, which isn't used.", "method": "Plane-wave PAW DFT in VASP 6.6.1, with its usual datasets at 450 eV. rev-vdW-DF2 made the structures, from the proposals of the learned potential PET-MAD. RPBE, BEEF-vdW and r²SCAN+rVV10 are single points on those, with all lengths scaled to each one's own lattice. The face is an ideal one, in a small cell with no other defect, and energies are electronic unless they say otherwise. The slab is Al36Co36, 10.1 Å thick with its lowest 24 atoms held, in a cell of 0.68 nm² by 23.5 Å. Its k-mesh is 3×3 for structures and 4×4 shifted for energies, which are extrapolated from a Gaussian smearing of 0.2 eV, and have a dipole correction. The slab's runs have no spin, and each state was tested for a magnet from one start in rev-vdW-DF2. Against rev-vdW-DF2's, lengths are +1.3% in RPBE, +0.7% in BEEF-vdW, -0.7% in r²SCAN+rVV10. The guest is counted from SbH3 less 3/2 H2, in the gas, and the atom that it replaces from ferromagnetic solid Co, which needn't be in equilibrium with this compound.", "search": "One Co atom was replaced in each of 3 of its planes. At each site, PET-MAD relaxed 32 starts up to 1.5 Å off the site, and DFT the lowest one or two that stayed within 2.4 Å of it and left the other atoms on theirs. Any structure in which whole planes of the film had slid was set aside, even if lower, since these values are for the unfaulted film. The guest may be lower between the atoms, on top of the face, or where a neighbour has filled the site, none of which is sought here, and nor is any barrier.", "known_errors": ["Our check against measurements, mostly quoted ones, had only lone atoms in pure metals, with no halogen and only two on a lattice site. It added the interstitials' zero-point energies. For the deepest H's energy against the enthalpy of solution in the bulk, in 14 cases (H), rev-vdW-DF2 was off by a mean 0.11 eV (24% of their mean size), and by 21% in the changes between them, which met our mark. The first figure is 42% in RPBE, 52% in BEEF-vdW and 23% in r²SCAN+rVV10. For the face's state against the deepest, beside the enthalpy of segregation, in 15 cases (C, S, Si and H), rev-vdW-DF2 was off by a mean 0.29 eV (23% of their mean size), and by 56% in the changes between them, which missed our mark. The first figure is 25% in RPBE, 25% in BEEF-vdW and 30% in r²SCAN+rVV10. Those on a lattice site were off by 0.70 eV (50%) and 0.75 eV (79%), against measurements that we had marked beforehand as weak.", "In random samples, the differences between a case's states and tops moved by a mean 0.01 eV (1% of their mean size) and at most 0.10 eV, in 174 cases, with two more k-points each way in rev-vdW-DF2. Lone atoms' formation energies then moved by a mean 0.01 eV (1% of their mean size) and at most 0.14 eV, in 171 cases. The Bader charges' grid wasn't tested.", "Our DFT code, a second code with its own datasets, differed on the energies between states and tops by a mean 0.02 eV (1% of their mean size) and at most 0.14 eV, in 122 cases, and in r²SCAN+rVV10 by a mean 0.02 eV (1% of their mean size) and at most 0.15 eV, in 122 cases. It didn't repeat the formation energies.", "On lattice sites, a larger slab moved those differences in rev-vdW-DF2 by a mean 0.11 eV (13% of their mean size) and at most 0.53 eV, in 18 cases, and the formation energies by a mean 0.09 eV (5% of their mean size) and at most 0.59 eV, in 20 cases.", "Between the atoms, a larger slab moved those differences in rev-vdW-DF2 by a mean 0.08 eV (4% of their mean size) and at most 0.37 eV, in 9 cases, and the formation energies by a mean 0.05 eV (4% of their mean size) and at most 0.20 eV, in 9 cases.", "With three times the starts, on the same potential, 1 of 119 states and 1 of 15 tops were new or over 0.05 eV lower."], "sites": [{"site_under_the_outermost_atoms_Å": 0.2, "the_guest_lies": "beside or over the vacancy, rather than in it", "formation_energy_eV": {"rev-vdW-DF2": -1.61, "RPBE": -1.14, "BEEF-vdW": -1.42, "r²SCAN+rVV10": -1.66, "range": "0.52 eV, 36% of their mean size", "signs": "agree"}, "energy_over_that_at_4.1_Å_eV": {"rev-vdW-DF2": -4.7, "RPBE": -4.49, "BEEF-vdW": -4.59, "r²SCAN+rVV10": -5.15, "range": "0.66 eV, 14% of their mean size", "signs": "agree"}, "in_rev-vdW-DF2": {"move_off_the_site_Å": 1.73, "height_over_the_clean_face's_outermost_atoms_Å": 1.49, "nearest_neighbours_Å": {"Al": [2.8, 2.8, 3.07, 3.09], "Co": [2.83]}, "bader_charge_e": -0.61, "largest_move_of_a_film_atom_Å": 0.15, "it_and_its_neighbours_Å": "Sb 0.00 0.00 1.49; Al -2.31 0.28 -0.05; Al 1.62 1.68 -0.05; Co -0.78 2.22 -0.09; Al -1.30 -2.33 -0.04; Al 2.49 -1.00 -0.04"}}, {"site_under_the_outermost_atoms_Å": 2.1, "the_guest_lies": "in the site", "formation_energy_eV": {"rev-vdW-DF2": 1.62, "RPBE": 2.05, "BEEF-vdW": 1.83, "r²SCAN+rVV10": 1.92, "range": "0.43 eV, 23% of their mean size", "signs": "agree"}, "energy_over_that_at_4.1_Å_eV": {"rev-vdW-DF2": -1.47, "RPBE": -1.3, "BEEF-vdW": -1.34, "r²SCAN+rVV10": -1.57, "range": "0.27 eV, 19% of their mean size", "signs": "agree"}, "in_rev-vdW-DF2": {"move_off_the_site_Å": 0.47, "height_over_the_clean_face's_outermost_atoms_Å": -1.67, "nearest_neighbours_Å": {"Co": [2.51, 2.51, 2.8, 2.8], "Al": [2.65, 2.65, 2.67, 2.67, 2.8, 2.8, 2.88, 2.89]}, "bader_charge_e": -0.77, "largest_move_of_a_film_atom_Å": 0.67, "it_and_its_neighbours_Å": "Sb 0.00 0.00 -1.67; Co 1.85 0.66 -0.11; Co -1.85 -0.66 -0.11; Al -1.51 -2.13 -2.10; Al 1.51 2.13 -2.10; Al -2.54 0.69 -2.10; Al 2.54 -0.69 -2.10; Co 0.93 -2.61 -2.11; Co -0.93 2.61 -2.11; Al 0.53 -1.48 0.65; Al -0.53 1.48 0.65; Al 0.48 -1.36 -4.17; Al -0.48 1.36 -4.17"}}, {"site_under_the_outermost_atoms_Å": 4.1, "the_guest_lies": "in the site", "formation_energy_eV": {"rev-vdW-DF2": 3.09, "RPBE": 3.34, "BEEF-vdW": 3.17, "r²SCAN+rVV10": 3.49, "range": "0.40 eV, 12% of their mean size", "signs": "agree"}, "in_rev-vdW-DF2": {"move_off_the_site_Å": 0.17, "height_over_the_clean_face's_outermost_atoms_Å": -3.97, "nearest_neighbours_Å": {"Al": [2.63, 2.63, 2.66, 2.66, 2.68, 2.68, 2.71, 2.71], "Co": [2.71, 2.72, 2.79, 2.79, 2.91, 2.91]}, "bader_charge_e": -1.14, "largest_move_of_a_film_atom_Å": 0.36, "it_and_its_neighbours_Å": "Sb 0.00 0.00 -3.97; Al -1.49 -2.16 -4.08; Al 1.49 2.16 -4.08; Al 2.55 -0.72 -4.08; Al -2.55 0.72 -4.08; Al 0.52 -1.46 -1.79; Al -0.52 1.46 -1.79; Al 0.50 -1.41 -6.24; Al -0.50 1.41 -6.24; Co -1.85 -0.65 -2.10; Co 1.85 0.65 -2.10; Co 0.94 -2.62 -4.06; Co -0.94 2.62 -4.06; Co 1.88 0.67 -6.09; Co -1.88 -0.67 -6.09"}}], "doubts": ["Some of these results are doubtful; see the notes after them."], "notes_on_the_results": {"doubts": ["The state at 2.1 Å isn't the lowest that was found. A structure with one of the film's atoms moved by over 1.5 Å lies 2.64 eV lower, in rev-vdW-DF2 on the structures' mesh, and such structures weren't sought for themselves."]}, "run_times": ["rev-vdW-DF2 single points on a crystal at several volumes in VASP, 2 runs (2 atoms): 338 to 432 s each on 16 vCPUs (AMD EPYC).", "RPBE single points on a crystal at several volumes in VASP, 2 runs (2 atoms): 24 to 76 s each on 16 vCPUs (AMD EPYC).", "BEEF-vdW single points on a crystal at several volumes in VASP, 2 runs (2 atoms): 388 to 399 s each on 16 vCPUs (AMD EPYC).", "r²SCAN+rVV10 single points on a crystal at several volumes in VASP, 2 runs (2 atoms): 83 to 214 s each on 16 vCPUs (AMD EPYC).", "a search with the learned potential PET-MAD, 4 runs (72 atoms): 61 to 89 s each on 16 vCPUs (AMD EPYC).", "rev-vdW-DF2 relaxation of a slab in VASP, with the learned potential PET-MAD choosing the steps, 7 runs (72 atoms): 434 to 998 s each on 16 vCPUs (AMD EPYC, Intel Xeon).", "rev-vdW-DF2 single point on a slab in VASP, with Bader's charges by critic2, 4 runs (72 atoms): 521 to 723 s each on 16 vCPUs (AMD EPYC, Intel Xeon).", "RPBE, BEEF-vdW and r²SCAN+rVV10 single points on a slab in VASP, 4 runs (72 atoms): 2,172 to 3,430 s each on 16 vCPUs (AMD EPYC, Intel Xeon).", "rev-vdW-DF2 test for spin in VASP, 4 runs (72 atoms): 3,737 to 9,985 s each on 16 vCPUs (AMD EPYC, Intel Xeon).", "rev-vdW-DF2 relaxation of a molecule, and its single points in four functionals, in VASP, 2 runs (2 to 4 atoms): 132 to 213 s each on 16 vCPUs (AMD EPYC)."]}